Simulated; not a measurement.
{"formula": "Mg2Ru2As", "space_group": "P4/mbm", "property": "Mössbauer parameters", "of": {"nucleus": "99Ru"}, "method": {"name": "r²SCAN", "program": "dft", "known_error": "In our tests its isomer shifts missed 11 measured ones by 0.06 mm/s on average, of a range of 1.9."}, "notes": ["The parameters are for atoms at rest. Velocities are for the γ ray of 89.4 keV. The coupling is eQVzz, for the excited level's tabulated quadrupole moment Q of +231 mb (Stone, IAEA, INDC(NDS)-0833, 2021).", "The isomer shift is against Ru metal, from the density at the nucleus by a straight line that is fitted to the measured shifts of 11 sites. Four of those are complex ions, which we calculated in salts of our own choice. We haven't compared this nucleus's calculated couplings with measured ones."], "structure": {"cell": {"a": 6.197, "c": 4.313}, "sites": [["Mg", "4g", 0.1631, 0.6631, 0], ["Ru", "4h", 0.3545, 0.8545, 0.5], ["As", "2b", 0, 0, 0.5]], "relaxed_in": "r²SCAN", "starting_structure": "a calculated one from the Alexandria database"}, "values": {"sites": {"Ru": {"isomer_shift_mm_per_s": -0.39, "quadrupole_coupling_mm_per_s": -0.14, "Vzz_1e21_V_per_m2": -1.77, "asymmetry": 0.41, "Vzz_axis": "at right angles to c (towards a neighbouring Ru)"}}}, "ground_state": {"method": "r²SCAN", "program": "dft", "energy_above_hull_meV_per_atom": 124, "magnetic_order": "none"}, "notes_on_the_results": {"notes": ["By Löwdin's projections, Ru's d orbitals hold 7.83 electrons, and dxy + dx²−y² − (dxz + dyz)/2 − dz² is +0.11, with z along the axis of Vzz. These counts move charge from anions to cations, so they compare only between sites with like neighbours, and to about 0.03 electron. A positive imbalance makes Vzz more positive, but uneven p orbitals, which aren't counted, often outweigh it."]}, "run_times": {"this_property": ["r²SCAN single point with electric field gradients (10 atoms, 2,420 k-points): 22 s on 16 vCPUs (Intel Xeon).", "r²SCAN single point with electric field gradients (10 atoms, 1,152 k-points): 31 s on 4 vCPUs (AMD EPYC).", "r²SCAN single point (10 atoms, 512 k-points): 27 s on 4 vCPUs (AMD EPYC).", "Together these used 9.7 vCPU-minutes."]}}